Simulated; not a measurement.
{"formula": "Cu2CdGeTe2S2", "space_group": "C2", "property": "point defect", "of": {"defect": "Te vacancy"}, "method": {"name": "DD-RSH-CAM supercell at one k-point, with the atoms held where r²SCAN left them after a search in PBEsol, and corrected for its size", "program": "VASP 6.6.1, with our DFT code for the band gap and the permittivities, and pydefect 0.10.1 for the correction", "known_error": "Seven anion vacancies' levels were 0.2 eV from measured ones on average."}, "notes": ["Those differ slightly, which adds to the error of any difference between the runs, and can by itself fail a check.", "The remaining notes are on the crystal's structure and ground state.", "r²SCAN puts Cu's and Ag's filled d levels too high, so such a compound's gap is typically 0.6 to 1.1 eV too narrow, and can close."], "caution": "Some of these results are doubtful; see the notes after them.", "values": {"host_band_gap_eV": 1.35, "stable_charges": [0], "further_charges_may_be_stable": true, "transition_levels": []}, "structure": {"cell": {"a": 12.505, "b": 5.831, "c": 5.839, "beta": 116.08}, "sites": [["Cu", "4c", 0.2502, 0, 0.3031], ["Cd", "2a", 0, 0.479, 0], ["Ge", "2b", 0, 0.0397, 0.5], ["Te", "4c", 0.142, 0.7794, 0.8721], ["S", "4c", 0.1306, 0.2427, 0.3984]], "relaxed_in": "r²SCAN", "starting_structure": "a calculated one from the Open Quantum Materials Database"}, "ground_state": {"method": "r²SCAN", "program": "our DFT code", "energy_above_hull_meV_per_atom": 41, "magnetic_order": "none"}, "notes_on_the_results": {"notes": ["Charges from +2 to 0 were calculated, in a supercell of 48 atoms whose images lie 10.8 Å apart. There, at one mean-value k-point, away from Γ, VASP relaxed six defect structures with PBEsol, and then, with r²SCAN, the best at each charge that the defect held. A relaxation stops, often at its first step in the second functional, once it is predicted to gain under 4 meV more in the first or 8 meV in the second, and that gain is counted. One that runs out of steps may have up to 50 meV left. The size correction (after Kumagai and Oba) uses a static permittivity of 12.1 to 13.6 by axis, from our DFT code's perturbation theory with r²SCAN. That functional gives this crystal a direct gap of only 0.41 eV, so the permittivity is a rough one, from a coarse k-mesh that avoids the points of high symmetry.", "VASP then ran DD-RSH-CAM on one of the defect's structures and on the perfect cell, with the atoms held. Those are the states that were stable in r²SCAN or might become so, and the hybrid hasn't tested any other charge. The valence-band top is the perfect cell's highest level, moved by r²SCAN's step from its k-point to the true top, and the gap of 1.3 eV is DD-RSH-CAM's by our DFT code. These values leave out spin–orbit coupling, which narrows the ground state's gap by 0.05 eV. DD-RSH-CAM's share of exact exchange falls from 100% at short range to 9% at long range, which is the inverse of the crystal's electronic permittivity, and is half way between at 0.4 Å. In our tests DD-RSH-CAM gives Cu₂O its measured gap, but makes those of CuCl, CuBr and CuI 0.5 to 0.8 eV too wide.", "The defect is neutral at every Fermi level, with no level found in the gap. No positive state was found to be stable in the gap. No negative state was found to be stable in the gap.", "Counting from the valence-band top, the study from r²SCAN's energies, in HSE06's gap of 1.0 eV, has no level in the gap.", "At a charge of 0, its 2 nearest Cu (at first 2.60 Å away) move about 0.5 Å outwards, its nearest Ge (at first 2.61 Å away) moves about 0.5 Å inwards, and its nearest Cd (at first 2.82 Å away) moves about 0.4 Å outwards.", "No run was made at a negative charge, since the search stops where PBEsol shows no level of the defect's own for more electrons, so such a state isn't ruled out."]}, "run_times": {"this_property": ["Our DFT code, r²SCAN DFPT permittivity and Born charges with their ground state (8 atoms, 200 k-points, further k-points of its own for the field's response): 2.2 min on 16 vCPUs (AMD EPYC).", "Our DFT code, RPA@r²SCAN dielectric matrix at one q-point with its ground state (8 atoms, 4 k-points, 798 empty bands, 150 eV screening cutoff): 16 s on 16 vCPUs (AMD EPYC).", "Our DFT code, DD-RSH-CAM single point (8 atoms, 75 k-points): 98 s on 16 vCPUs (AMD EPYC).", "Our DFT code, DD-RSH-CAM's screened stand-in single point with band energies (8 atoms, 75 k-points, bands at 1 k-point): 2.1 min on 16 vCPUs (AMD EPYC).", "Our DFT code, r²SCAN single point (8 atoms, 48 k-points): 9 s on 4 vCPUs (AMD EPYC).", "Our DFT code, HSE06 single point with band energies (8 atoms, 75 k-points, bands at 1 k-point): 76 s on 16 vCPUs (AMD EPYC).", "Our DFT code, r²SCAN single point with band energies (8 atoms, 5×5×5 k-mesh, bands at 4 k-points): 16 s on 4 vCPUs (AMD EPYC).", "Our DFT code, r²SCAN DFPT permittivity and Born charges with their ground state (8 atoms, 48 k-points): 2.9 min on 16 vCPUs (AMD EPYC).", "Our DFT code, r²SCAN DFPT Γ-point phonons with their ground state (8 atoms, 48 k-points): 14 min on 16 vCPUs (AMD EPYC).", "pydefect, finite-size charge corrections, 3 runs: 3 s each on 4 vCPUs (AMD EPYC), summing to 9 s.", "Its runs, timed or not, include those on the perfect crystal, and the semilocal search for the defect's structures."]}}